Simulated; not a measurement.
{"formula": "ScCoAl3", "space_group": "Pnma", "property": "relaxed structure and formation energy", "method": {"name": "r²SCAN", "program": "dft", "known_error": "On alloys and other crystals with few anions or none in our tests, it missed measured formation enthalpies by 0.05 eV per atom and volumes by 1.5% on average. Its competing phases and elements may have used any of our builds. Put on one zero, their energies agreed within 0.13 meV per atom in nine of ten, but about one magnetic run in fifty ended in another state."}, "notes": ["A learned potential took the relaxation's first steps, and DFT finished it. No distortion of lower symmetry was looked for, except any that an order of spins or orbitals brings, so the crystal may be unstable against one.", "The hull is built from a list of measured and predicted phases of these elements, in the same method. Most of those were relaxed by a learned potential and then loosely by DFT, which in a few left the potential's cell as it was.", "In our tests the cohesive energies of 22 transition metals missed by 0.4 eV per atom on average, and a compound carries its elements' errors in proportion.", "The states at the Fermi level are averaged over about 0.1 eV.", "A label such as Al1 counts that element's sites, in the structure's order.", "The formation energy is relative to hcp Sc (ferromagnetic in r²SCAN, unlike the real metal; the moments lower that metal by about 40 meV per Sc atom), ferromagnetic fcc Co (lower in r²SCAN than its usual form) and fcc Al.", "Our list of phases has no other structure of this formula, so none was compared.", "r²SCAN puts the magnetic metals Cr, Fe and Co too low in energy beside many of their compounds, so one that has been made can seem unstable, most of all where that element is among its competing phases. In our tests, the formation energies of CoSb, Co₂P, Zr₂Co, HfCo₂, FeGe, FeSi and Cr₃Si lay about 0.1 to 0.2 eV per atom above measured ones, but those of Pt's alloys with Cr or Fe (CrPt₃, FePt, FePt₃ and Fe₃Pt) lay about as far below."], "values": {"formation_energy_eV_per_atom": -0.468, "energy_above_hull_meV_per_atom": 73, "cohesive_energy_eV_per_atom": 4.37, "band_gap_eV": 0.0, "states_at_fermi_level_per_eV_per_atom": 0.42, "unenhanced_sommerfeld_coefficient_mJ_per_K2_per_mol_of_atoms": 1.0, "density_g_per_cm3": 3.81, "volume_Å3_per_atom": 16.12, "magnetic_order": "none", "dimensions_of_bonding": 3, "is_polar": false, "nearest_neighbours_Å": {"Co–Al": 2.33, "Sc–Co": 2.87}, "neighbours": {"Sc": "2 Co at 2.87 Å and 11 Al (10 at 2.91 to 3.28 and 1 at 3.72 Å) [2 more Co at 3.63 to 3.67 Å]", "Co": "7 Al at 2.33 to 2.47 Å and 2 Sc at 2.87 Å", "Al1": "3 Co (1 at 2.39 and 2 at 2.47 Å), 6 Al at 2.60 to 2.90 Å and 3 Sc (2 at 2.91 and 1 at 2.96 Å) [distorted cuboctahedron]", "Al2": "2 Co at 2.42 Å, 6 Al at 2.60 to 2.85 Å and 4 Sc (2 at 2.95, 1 at 3.18 and 1 at 3.72 Å)", "Al3": "2 Co at 2.33 Å (159° apart), 6 Al (2 at 2.84, 2 at 2.85 and 2 at 2.90 Å) and 4 Sc (2 at 3.12, 1 at 3.18 and 1 at 3.28 Å) [distorted cuboctahedron]"}, "shortest_distances_of_other_pairs_Å": {"Sc–Sc": 3.75, "Co–Co": 3.91}, "lowest_mixture_of_other_formulas": [{"formula": "Sc6Co7Al16", "space_group": "Fm-3m", "share_of_atoms": 0.504, "formation_energy_eV_per_atom": -0.543, "structure_is_by_analogy": true}, {"formula": "Sc2Co3Al9", "space_group": "Cmcm", "share_of_atoms": 0.365, "formation_energy_eV_per_atom": -0.539, "structure_is_from": "the Materials Project"}, {"formula": "ScAl2", "space_group": "Fd-3m", "share_of_atoms": 0.13, "formation_energy_eV_per_atom": -0.53, "structure_is_from": "the Materials Project"}], "energy_above_that_mixture_meV_per_atom": 73}, "structure": {"cell": {"a": 8.021, "b": 3.91, "c": 10.283}, "sites": [["Sc", "4c", 0.1992, 0.25, 0.0099], ["Co", "4c", 0.1245, 0.25, 0.3581], ["Al", "4c", 0.0483, 0.25, 0.5829], ["Al", "4c", 0.3432, 0.25, 0.7218], ["Al", "4c", 0.4008, 0.25, 0.2868]], "relaxed_in": "r²SCAN", "before_relaxation": {"source": "a calculated one from the Alexandria database", "space_group": "Pnma", "cell": {"a": 8.069, "b": 3.931, "c": 10.333}, "sites": [["Sc", "4c", 0.1992, 0.25, 0.0103], ["Co", "4c", 0.1235, 0.25, 0.3576], ["Al", "4c", 0.0493, 0.25, 0.5832], ["Al", "4c", 0.3432, 0.25, 0.7206], ["Al", "4c", 0.4011, 0.25, 0.2893]]}}, "notes_on_the_results": {"notes": ["No lower state came from starting with parallel or opposed spins."]}, "run_times": {"relaxation_and_ground_state": ["The learned potential PET-OMat, first guess at the structure, which DFT may not use (20 atoms): 10 s on 4 vCPUs (Intel Xeon).", "r²SCAN single point, 3 runs (20 atoms): from 13 s (120 k-points, light settings) to 23 s (36 k-points, spin-polarised) on 4 vCPUs (AMD EPYC), summing to 54 s.", "r²SCAN single point, 9 runs: from 9 s (20 atoms, 120 k-points, spin-polarised, light settings) to 51 s (40 atoms, 72 k-points, spin-polarised, light settings) on 16 vCPUs (AMD EPYC), summing to 3.3 min.", "r²SCAN relaxation (20 atoms, 120 k-points, 5 steps): 8 s on 16 vCPUs (AMD EPYC).", "r²SCAN single point with band energies (20 atoms, 144 k-points, bands at 156 k-points): 18 s on 16 vCPUs (AMD EPYC).", "Together these used 64 vCPU-minutes."]}}